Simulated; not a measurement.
{"formula": "HfPd2Zn3", "space_group": "P6/mmm", "property": "plasma frequency and Fermi velocity", "method": {"name": "r²SCAN", "program": "The DFT code and BoltzTraP2 26.3.1", "known_error": "In our tests on 28 metals, its plasma frequencies missed the measured ones by 13% in the median and were mostly too high, most of all in the magnets Fe and FeSn, at 1.7 and 2.6 times the measured."}, "notes": ["BoltzTraP2 interpolated the bands from 168 irreducible k-points. The sums over the Fermi surface are at 300 K, without spin–orbit coupling. The plasma frequency is Drude's, unscreened. All electrons are taken to have one mean free path λ, which isn't calculated. Correlations that make electrons heavier are left out."], "structure": {"cell": {"a": 5.013, "c": 4.325}, "sites": [["Hf", "1a", 0, 0, 0], ["Pd", "2c", "1/3", "2/3", 0], ["Zn", "3g", 0.5, 0, 0.5]], "relaxed_in": "r²SCAN", "starting_structure": "a calculated one from the Alexandria database"}, "values": {"plasma_frequency_eV": 5.13, "rms_fermi_velocity_1e5_m_per_s": 5.23, "resistivity_times_mean_free_path_1e-16_ohm_m2": 11.0, "lowest_plasma_frequency_eV": 4.56, "highest_plasma_frequency_eV": 6.12, "resistivity_times_mean_free_path_along_best_axis_1e-16_ohm_m2": 8.57, "resistivity_times_mean_free_path_along_worst_axis_1e-16_ohm_m2": 12.8}, "ground_state": {"method": "r²SCAN", "program": "dft", "energy_above_hull_meV_per_atom": 36, "magnetic_order": "none"}, "notes_on_the_results": {"notes": ["The plasma frequency is 4.56 eV in the ab plane and 6.12 along c, with a root mean square of 5.13. On their own k-mesh, these sums have 0.58 states per eV and atom at the Fermi level.", "The resistivity times λ is 12.8 × 10⁻¹⁶ Ω m² in the ab plane and 8.57 along c, with a harmonic mean of 11.0."]}, "run_times": {"this_property": ["r²SCAN single point with band energies, 3 runs (6 atoms, 576 k-points): from 17 s (bands at 72 k-points) to 63 s (bands at 320 k-points) on 4 vCPUs (Intel Xeon), summing to 99 s.", "BoltzTraP2, band interpolation and Boltzmann transport, 2 runs (6 atoms, 4 bands): 9 s (168 irreducible k-points) and 11 s (72 irreducible k-points) on 4 vCPUs (Intel Xeon).", "Together these used 7.9 vCPU-minutes."]}}